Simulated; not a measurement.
{"formula": "Hf3Cu2Zn3", "space_group": "P-62m", "property": "relaxed structure and formation energy", "method": {"name": "r²SCAN", "program": "dft", "known_error": "On alloys and other crystals with few anions or none in our tests, it missed measured formation enthalpies by 0.05 eV per atom and volumes by 1.5% on average. Its competing phases and elements may have used any of our builds. Put on one zero, their energies agreed within 0.13 meV per atom in nine of ten, but about one magnetic run in fifty ended in another state."}, "notes": ["A learned potential took the relaxation's first steps, and DFT finished it. No distortion of lower symmetry was looked for, except any that an order of spins or orbitals brings, so the crystal may be unstable against one.", "The values with spin–orbit coupling rest on a further run, with no atom moved. All the others leave it out.", "The hull is built from a list of measured and predicted phases of these elements, in the same method. Most of those were relaxed by a learned potential and then loosely by DFT, which in a few left the potential's cell as it was.", "In our tests the cohesive energies of 22 transition metals missed by 0.4 eV per atom on average, and a compound carries its elements' errors in proportion.", "The states at the Fermi level are averaged over about 0.1 eV.", "The formation energy is relative to hcp Hf, fcc Cu and hcp Zn.", "Our list of phases has no other structure of this formula, so none was compared."], "structure": {"cell": {"a": 6.57, "c": 3.567}, "sites": [["Hf", "3f", 0.3999, 0, 0], ["Cu", "2d", "1/3", "2/3", 0.5], ["Zn", "3g", 0.7651, 0, 0.5]], "relaxed_in": "r²SCAN", "before_relaxation": {"source": "a calculated one from the Alexandria database", "space_group": "P-62m", "cell": {"a": 6.668, "c": 3.548}, "sites": [["Hf", "3f", 0.4007, 0, 0], ["Cu", "2d", "1/3", "2/3", 0.5], ["Zn", "3g", 0.7655, 0, 0.5]]}}, "values": {"formation_energy_eV_per_atom": -0.165, "energy_above_hull_meV_per_atom": 89, "cohesive_energy_eV_per_atom": 4.08, "band_gap_eV": 0.0, "states_at_fermi_level_per_eV_per_atom": 0.78, "unenhanced_sommerfeld_coefficient_mJ_per_K2_per_mol_of_atoms": 1.83, "density_g_per_cm3": 10.69, "volume_Å3_per_atom": 16.67, "magnetic_order": "none", "formation_energy_with_spin_orbit_eV_per_atom": -0.165, "band_gap_with_spin_orbit_eV": 0.0, "states_at_fermi_level_with_spin_orbit_per_eV_per_atom": 0.78, "dimensions_of_bonding": 3, "is_polar": false, "nearest_neighbours_Å": {"Cu–Zn": 2.57, "Hf–Cu": 2.69}, "neighbours": {"Hf": "4 Cu at 2.69 Å, 6 Zn (4 at 2.90 and 2 at 2.99 Å) and 6 Hf (4 at 3.48 and 2 at 3.57 Å)", "Cu": "3 Zn at 2.57 Å and 6 Hf at 2.69 Å", "Zn": "2 Cu at 2.57 Å, 2 Zn at 2.67 Å and 6 Hf (4 at 2.90 and 2 at 2.99 Å)"}, "shortest_distances_of_other_pairs_Å": {"Cu–Cu": 3.57}, "lowest_mixture_of_other_formulas": [{"formula": "HfCuZn", "space_group": "P-62m", "share_of_atoms": 0.75, "formation_energy_eV_per_atom": -0.256, "structure_is_from": "Alexandria"}, {"formula": "Hf6Zn7", "space_group": "R-3m", "share_of_atoms": 0.203, "formation_energy_eV_per_atom": -0.256, "structure_is_from": "OQMD"}, {"formula": "Hf2Zn", "space_group": "I4/mmm", "share_of_atoms": 0.047, "formation_energy_eV_per_atom": -0.202, "structure_is_from": "the Materials Project"}], "energy_above_that_mixture_meV_per_atom": 89}, "notes_on_the_results": {"notes": ["No lower state came from starting with parallel or opposed spins."]}, "run_times": {"relaxation_and_ground_state": ["The learned potential PET-MAD, first guess at the structure, which DFT may not use (8 atoms): 16 s on 4 vCPUs (Intel Xeon).", "r²SCAN single point, 9 runs: from 10 s (8 atoms, 270 k-points, light settings) to 33 s (8 atoms, 270 k-points, spin-polarised, light settings) on 4 vCPUs (AMD EPYC), summing to 3.0 min.", "r²SCAN single point, 3 runs (16 atoms, 180 k-points, spin-polarised, light settings): 20 to 31 s each on 16 vCPUs (AMD EPYC), summing to 72 s.", "r²SCAN relaxation (8 atoms, 360 k-points, 6 steps): 30 s on 4 vCPUs (AMD EPYC).", "r²SCAN relaxation (8 atoms, 896 k-points, 5 steps): 10 s on 16 vCPUs (AMD EPYC).", "r²SCAN single point with band energies (8 atoms, 396 k-points, bands at 148 k-points): 24 s on 4 vCPUs (AMD EPYC).", "r²SCAN single point with density of states (8 atoms, 200 k-points, 1,600-point k-mesh for the density of states): 18 s on 4 vCPUs (AMD EPYC).", "r²SCAN+SOC single point with density of states (8 atoms, 200 k-points, 1,600-point k-mesh for the density of states): 25 s on 16 vCPUs (AMD EPYC).", "Together these used 46 vCPU-minutes."]}}